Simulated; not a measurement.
{"material": "amorphous SiO₂/largely crystalline HfO₂ with an oxide layer of 50% W and 50% Yb, at 10.9×10¹⁴ cations/cm²", "family": "thinner and thicker dipole layers between amorphous silica and largely crystalline hafnia", "design": {"dopant": "Yb", "codopant": "W", "share": 50, "cations": 12}, "added_cations_1e14_per_cm2": {"W": 5.44, "Yb": 5.44}, "method": "Learned potentials made this structure. NEP89 quenched the two films, and PET-MAD relaxed them, and then, with every mass set to 25 u, melted the middle of the stack at 5000 K, held it at 3200 K for 4.5 ps, cooled it to 1400 K in 9 ps and then to 100 K, and relaxed it. r²SCAN in VASP at 420 eV (PAW, Γ point, dipole correction) then relaxed it for up to 12 steps, towards 0.12 eV/Å. Atoms tagged 0 stayed where the potentials put them, and those tagged 2 moved as one body. A threshold shift is the vacuum step of a blank, which is the same stack with a layer of HfO₂, less this stack's. The learned potential is poor for open 4f shells, so it melted Lu in place of Yb, and only the DFT relaxation tells the two apart. There Yb is trivalent, with its 4f electrons held in the core, so their levels are left out of the gap. Our DFT code has no PAW file of Eu, Gd or Yb with 4f in the core, so VASP calculated these cells. The undoped ones are our DFT code's. The blank's layer has as many cations as this one. What HSE06 adds to the blank is taken from a blank with eight. No cell was tested for whether bonds still join the silica to the hafnia.", "check_against_measurements": "At this dose the method failed its check. With La, Al and Y, mean shifts from the blank were 0.37 V off, where predicting no shift gives 0.29, though the three came out in the measured order. From the stack with no layer, which wasn't the check's zero, they were 0.20 V off. The measured values were interpolated or scaled from other doses, and the other elements and quantities are unchecked at this one. No measured shift was compared for W. No measured shift was compared for Yb.", "limits": "There is no silicon channel, gate metal or fixed charge, and the layer was put at the interface by hand. The potentials have no explicit long-range electrostatics. PET-MAD's energies favour large dipoles more than r²SCAN's do, so it probably exaggerates differences between layers. The slab's free faces can set its gap. The melt's height is fixed by an assumed volume for each oxide, which the added thickness mostly repeats.", "note": "This is one small glass. Its step scatters from glass to glass by 0.6 to 1.2 V, depending on the layer, so only the mean of many is a prediction. A state's shares are of its weight inside VASP's PAW spheres, and another division would give other shares.", "zero_of_the_shifts": "The blank only adds HfO₂ to HfO₂, which should shift nothing, yet its vacuum step lies 0.41 ± 0.05 V from that of the stack with no layer, for an unknown cause. So the zero of these shifts is unsure by about that much, and those from the blank were mostly more negative than the measured ones. This layer's mean shift is negative from the blank and positive from the stack with no layer, so the calculation doesn't show which way it moves a threshold.", "threshold_shift_of_all_cells_V": {"mean": -0.281, "standard_error": 0.092, "cells": 128, "mean_from_the_stack_with_no_layer": 0.129}, "r2SCAN": {"vacuum_step_hafnia_less_silica_eV": -1.634, "slab_gap_eV": 2.865, "highest_filled_state_shares": {"O": 0.96, "Si": 0.01, "Hf": 0.0, "W": 0.0, "Yb": 0.03}, "lowest_empty_state_shares": {"O": 0.22, "Si": 0.0, "Hf": 0.03, "W": 0.72, "Yb": 0.04}, "threshold_shift_V": -0.143, "largest_force_left_eV_per_angstrom": 0.211, "dopants": {"W": {"effective_coordination_number": 4.43, "oxygen_bond_angstrom": 1.834, "share_of_its_oxygens_on_Si": 0.12, "share_of_its_oxygens_on_Hf": 0.38}, "Yb": {"effective_coordination_number": 4.82, "oxygen_bond_angstrom": 2.186, "share_of_its_oxygens_on_Si": 0.48, "share_of_its_oxygens_on_Hf": 0.19}}, "Si_O_Si_bridges": 41, "oxygens_on_one_Si": 14, "O_O_bonds": 0}, "structure_from_the_learned_potentials": {"cell_angstrom": [10.5, 10.5, 32.0], "elements": "O Si O Si O O O O O O Si O Si O O O O Si O Si O O O Si O O Si O O O O Si Si Si O O Si O Si O O O O O O O Si Si Si O Si O Si Si O Si O O O O Si O Si Si O O O O O O Si O O Hf O O O O O O O Hf O O Hf O O Hf Hf Hf Hf O O O O O Hf O O O O O Hf O Hf Hf Hf O Hf O Hf Hf O O O Hf O Hf Hf O O O O Hf O O O O O O Hf O O Hf O O Hf O O Hf Hf O O O O O W O Yb O W O O Yb O O O W O O W O O O O Yb O O Yb W O Yb O O O O W O O Yb O O O", "tags": "100011000101101101011011100110011111000111001110001001111000010000000100112112122211122211122211212112212121122112112112212212222112221121122211111111111111111111111111111111111111111", "positions_angstrom": [[1.163, 3.608, 10.104], [8.499, 0.38, 6.641], [6.005, 5.307, 8.233], [9.253, 5.872, 7.176], [6.988, 1.63, 12.54], [6.993, 4.004, 10.124], [2.183, 1.842, 8.422], [8.112, 10.235, 8.084], [0.698, 2.908, 6.501], [6.135, 9.17, 9.762], [9.8, 2.844, 7.348], [0.412, 4.184, 12.663], [0.997, 2.046, 9.559], [5.594, 0.103, 7.615], [4.612, 7.109, 14.635], [4.138, 10.426, 14.522], [1.512, 9.627, 8.09], [8.226, 4.098, 11.175], [10.091, 1.973, 8.685], [9.065, 6.843, 10.079], [4.468, 3.796, 10.092], [7.318, 10.379, 5.629], [6.857, 1.127, 9.859], [4.083, 3.133, 11.546], [5.091, 7.296, 11.47], [7.854, 5.862, 6.344], [1.434, 7.113, 6.327], [5.292, 4.882, 16.292], [2.524, 8.304, 10.068], [1.994, 0.681, 6.061], [9.397, 4.352, 7.715], [2.877, 2.988, 17.447], [6.592, 3.039, 13.319], [2.925, 0.761, 15.256], [1.695, 6.103, 11.217], [5.176, 3.535, 12.687], [5.011, 2.874, 6.426], [5.503, 6.865, 6.126], [4.252, 7.87, 6.134], [7.689, 7.394, 10.67], [1.972, 8.367, 12.424], [1.017, 1.002, 10.763], [9.069, 6.907, 8.439], [4.816, 9.271, 5.418], [10.345, 7.783, 10.526], [9.201, 5.322, 10.699], [7.823, 1.345, 11.147], [2.5, 8.381, 8.482], [2.096, 2.129, 6.817], [8.59, 2.023, 6.619], [1.354, 7.712, 11.069], [5.71, 4.23, 5.845], [5.738, 3.947, 9.109], [1.379, 4.464, 11.444], [8.631, 10.447, 11.397], [6.35, 8.215, 11.078], [2.908, 4.193, 12.036], [1.685, 7.072, 7.946], [0.053, 6.23, 6.208], [9.991, 10.393, 6.335], [1.025, 9.971, 6.56], [3.648, 1.612, 11.543], [6.66, 10.376, 8.796], [6.28, 5.552, 6.632], [3.852, 8.416, 7.6], [5.303, 1.534, 5.544], [3.381, 3.003, 6.392], [5.571, 2.79, 7.971], [1.128, 8.597, 5.732], [1.441, 2.396, 18.097], [5.718, 0.02, 5.991], [2.946, 6.941, 5.641], [1.07, 2.548, 22.185], [6.189, 2.956, 16.979], [6.413, 9.226, 24.762], [6.759, 4.984, 20.882], [2.124, 8.082, 19.629], [6.411, 3.979, 24.764], [9.91, 2.167, 20.375], [8.164, 3.653, 26.575], [8.163, 8.904, 26.575], [4.661, 5.093, 25.057], [1.174, 0.072, 22.868], [2.194, 4.58, 18.596], [9.966, 1.28, 22.219], [9.912, 9.227, 24.759], [1.17, 1.21, 26.522], [8.162, 10.342, 25.049], [1.015, 3.574, 20.141], [2.949, 1.724, 22.224], [8.335, 3.668, 20.267], [9.915, 1.252, 24.568], [4.664, 1.21, 26.522], [2.909, 3.98, 24.764], [8.179, 5.29, 23.038], [6.105, 8.74, 16.648], [4.663, 10.341, 25.05], [4.917, 2.635, 22.025], [1.16, 3.651, 26.582], [2.758, 4.112, 16.21], [9.98, 8.073, 16.12], [6.412, 6.503, 24.572], [2.912, 7.757, 26.154], [6.128, 8.179, 21.571], [2.911, 2.504, 26.149], [2.743, 6.438, 22.492], [9.912, 2.506, 26.15], [0.022, 5.146, 15.759], [8.005, 9.29, 21.157], [1.158, 8.904, 26.576], [1.162, 5.091, 25.057], [9.946, 6.155, 22.432], [4.251, 6.106, 19.518], [2.914, 1.257, 24.562], [6.412, 0.223, 20.88], [1.394, 9.254, 21.28], [4.658, 3.651, 26.578], [6.577, 6.32, 22.322], [4.65, 9.534, 21.186], [9.915, 3.976, 24.763], [8.155, 1.214, 26.519], [8.511, 7.478, 21.768], [1.168, 6.463, 26.526], [1.161, 10.343, 25.049], [2.908, 0.197, 20.889], [2.917, 6.507, 24.57], [2.91, 9.231, 24.767], [9.912, 6.502, 24.572], [8.164, 6.462, 26.528], [1.194, 5.224, 23.048], [6.429, 1.458, 22.491], [6.41, 1.253, 24.563], [4.663, 8.9, 26.575], [6.413, 7.754, 26.154], [2.919, 3.011, 20.624], [8.156, 0.002, 22.852], [9.912, 7.759, 26.151], [0.851, 7.649, 22.274], [4.686, 0.151, 22.895], [6.41, 2.505, 26.147], [8.164, 5.092, 25.055], [4.662, 6.46, 26.532], [9.669, 0.678, 17.642], [4.626, 5.626, 22.726], [8.243, 2.837, 16.854], [7.672, 4.159, 12.722], [8.729, 9.553, 13.062], [0.108, 2.304, 15.689], [10.323, 10.123, 15.772], [6.793, 3.293, 18.968], [2.533, 6.374, 19.071], [0.606, 6.562, 18.274], [8.378, 6.102, 17.439], [2.138, 0.382, 12.342], [10.299, 10.339, 13.579], [6.671, 9.029, 12.498], [7.876, 9.826, 14.662], [3.847, 5.777, 15.752], [9.184, 7.915, 12.992], [6.437, 2.846, 14.912], [6.256, 9.735, 18.085], [1.98, 5.643, 20.736], [9.834, 3.813, 18.612], [2.705, 5.534, 14.302], [1.825, 10.226, 15.81], [3.496, 6.63, 12.6], [3.294, 8.29, 21.981], [4.816, 9.402, 19.067], [5.736, 9.117, 14.495], [9.974, 6.436, 16.878], [7.686, 9.217, 19.047], [1.266, 3.752, 14.509], [4.359, 3.166, 18.169], [3.143, 6.698, 17.108], [8.057, 2.529, 21.98], [2.223, 1.701, 14.071], [9.923, 2.406, 17.344], [8.857, 2.597, 11.019], [3.446, 1.723, 16.464], [4.883, 3.968, 20.13], [6.257, 0.915, 17.465], [9.968, 9.99, 20.984], [9.912, 4.83, 20.918]]}, "structure_after_r2SCAN": {"cell_angstrom": [10.5, 10.5, 32.0], "elements": "O Si O Si O O O O O O Si O Si O O O O Si O Si O O O Si O O Si O O O O Si Si Si O O Si O Si O O O O O O O Si Si Si O Si O Si Si O Si O O O O Si O Si Si O O O O O O Si O O Hf O O O O O O O Hf O O Hf O O Hf Hf Hf Hf O O O O O Hf O O O O O Hf O Hf Hf Hf O Hf O Hf Hf O O O Hf O Hf Hf O O O O Hf O O O O O O Hf O O Hf O O Hf O O Hf Hf O O O O O W O Yb O W O O Yb O O O W O O W O O O O Yb O O Yb W O Yb O O O O W O O Yb O O O", "tags": "100011000101101101011011100110011111000111001110001001111000010000000100112112122211122211122211212112212121122112112112212212222112221121122211111111111111111111111111111111111111111", "positions_angstrom": [[1.185, 3.593, 10.085], [8.499, 0.38, 6.641], [6.005, 5.307, 8.233], [9.253, 5.872, 7.176], [7.12, 1.605, 12.521], [7.038, 3.98, 10.066], [2.183, 1.842, 8.422], [8.112, 10.235, 8.084], [0.698, 2.908, 6.501], [6.17, 9.145, 9.728], [9.8, 2.844, 7.348], [0.469, 4.142, 12.666], [1.0, 2.031, 9.553], [5.594, 0.103, 7.615], [4.84, 7.051, 14.431], [4.258, 10.351, 14.406], [1.512, 9.627, 8.09], [8.28, 4.089, 11.096], [10.091, 1.973, 8.685], [9.105, 6.824, 10.062], [4.51, 3.79, 10.137], [7.318, 10.379, 5.629], [6.874, 1.112, 9.87], [4.139, 3.07, 11.568], [5.134, 7.349, 11.451], [7.854, 5.862, 6.344], [1.434, 7.113, 6.327], [5.571, 4.922, 16.229], [2.544, 8.29, 10.066], [1.994, 0.681, 6.061], [9.397, 4.352, 7.715], [3.223, 2.909, 17.304], [6.72, 3.026, 13.266], [3.059, 0.667, 15.168], [1.756, 6.049, 11.179], [5.236, 3.432, 12.725], [5.011, 2.874, 6.426], [5.503, 6.865, 6.126], [4.252, 7.87, 6.134], [7.72, 7.339, 10.653], [2.006, 8.303, 12.414], [1.052, 0.985, 10.751], [9.069, 6.907, 8.439], [4.816, 9.271, 5.418], [10.39, 7.748, 10.504], [9.271, 5.3, 10.642], [7.913, 1.327, 11.1], [2.5, 8.381, 8.482], [2.096, 2.129, 6.817], [8.59, 2.023, 6.619], [1.387, 7.656, 11.055], [5.71, 4.23, 5.845], [5.738, 3.947, 9.109], [1.424, 4.42, 11.436], [8.763, 10.45, 11.32], [6.419, 8.213, 11.039], [2.938, 4.104, 12.052], [1.685, 7.072, 7.946], [0.053, 6.23, 6.208], [9.991, 10.393, 6.335], [1.025, 9.971, 6.56], [3.706, 1.55, 11.52], [6.66, 10.376, 8.796], [6.28, 5.552, 6.632], [3.852, 8.416, 7.6], [5.303, 1.534, 5.544], [3.381, 3.003, 6.392], [5.571, 2.79, 7.971], [1.128, 8.597, 5.732], [1.835, 2.54, 18.156], [5.718, 0.02, 5.991], [2.946, 6.941, 5.641], [1.333, 2.788, 21.788], [6.534, 3.032, 16.893], [6.768, 9.556, 24.431], [7.105, 5.29, 20.587], [2.354, 8.388, 19.335], [6.766, 4.309, 24.433], [10.176, 2.386, 19.882], [8.519, 3.983, 26.244], [8.518, 9.234, 26.244], [5.016, 5.423, 24.726], [1.526, 0.391, 22.553], [2.555, 4.848, 18.412], [10.266, 1.535, 21.831], [10.267, 9.557, 24.428], [1.525, 1.54, 26.191], [8.517, 10.672, 24.718], [1.362, 3.918, 19.9], [3.265, 2.007, 21.939], [8.654, 4.002, 19.948], [10.27, 1.582, 24.237], [5.019, 1.54, 26.19], [3.265, 4.31, 24.433], [8.542, 5.608, 22.731], [6.252, 8.74, 16.493], [5.019, 10.671, 24.719], [5.298, 2.889, 21.697], [1.516, 3.981, 26.251], [3.073, 4.07, 16.108], [10.064, 8.028, 16.017], [6.768, 6.833, 24.241], [3.267, 8.087, 25.823], [6.487, 8.489, 21.366], [3.267, 2.834, 25.818], [3.102, 6.717, 22.163], [10.268, 2.836, 25.819], [0.224, 5.194, 15.6], [8.342, 9.537, 20.853], [1.513, 9.234, 26.245], [1.517, 5.421, 24.726], [10.314, 6.462, 22.125], [4.513, 6.422, 19.407], [3.27, 1.587, 24.231], [6.755, 0.467, 20.569], [1.742, 9.54, 20.979], [5.013, 3.981, 26.247], [6.937, 6.613, 22.024], [4.993, 9.81, 20.955], [10.271, 4.306, 24.432], [8.51, 1.544, 26.188], [8.861, 7.74, 21.432], [1.524, 6.793, 26.195], [1.516, 10.673, 24.718], [3.275, 0.5, 20.62], [3.272, 6.837, 24.239], [3.266, 9.561, 24.436], [10.267, 6.832, 24.241], [8.519, 6.792, 26.196], [1.552, 5.523, 22.739], [6.797, 1.734, 22.156], [6.766, 1.583, 24.232], [5.019, 9.23, 26.244], [6.768, 8.084, 25.823], [3.258, 3.435, 20.511], [8.502, 0.29, 22.533], [10.268, 8.089, 25.82], [1.207, 7.963, 22.0], [5.052, 0.457, 22.612], [6.766, 2.835, 25.816], [8.519, 5.422, 24.724], [5.018, 6.79, 26.2], [10.118, 0.587, 17.673], [4.982, 5.911, 22.43], [8.569, 2.688, 16.952], [7.715, 4.182, 12.631], [8.852, 9.578, 13.008], [0.461, 2.341, 15.829], [10.474, 10.085, 15.752], [7.042, 3.503, 18.818], [2.813, 6.657, 18.811], [0.863, 6.721, 18.105], [8.537, 6.055, 17.423], [2.182, 0.316, 12.305], [10.437, 10.364, 13.54], [6.811, 9.051, 12.416], [7.988, 9.833, 14.609], [4.108, 5.758, 15.608], [9.312, 7.928, 12.936], [6.718, 2.888, 14.866], [6.487, 9.806, 17.876], [2.165, 5.984, 20.477], [10.221, 4.142, 18.326], [2.871, 5.509, 14.225], [1.982, 10.103, 15.708], [3.558, 6.62, 12.531], [3.625, 8.578, 21.684], [5.049, 9.527, 18.889], [5.872, 9.066, 14.37], [10.137, 6.394, 16.803], [7.962, 9.314, 18.801], [1.466, 3.74, 14.458], [4.67, 3.149, 18.033], [3.454, 6.842, 16.886], [8.433, 2.786, 21.618], [2.353, 1.65, 14.029], [10.278, 2.384, 17.488], [8.923, 2.595, 10.962], [3.603, 1.589, 16.392], [5.212, 4.254, 19.896], [6.48, 0.984, 17.247], [10.301, 10.26, 20.693], [10.23, 5.067, 20.686]]}, "run_times": ["melt and quench of 2 cells with the learned potential PET-MAD, 64 runs (183 atoms): 2,363 to 5,221 s each on 4 vCPUs (AMD EPYC, Intel Xeon).", "r²SCAN relaxation in VASP, 128 runs (183 atoms): 1,918 to 6,652 s each on 16 vCPUs (AMD EPYC, Intel Xeon).", "HSE06 single point in VASP, 4 runs (183 atoms): 1,917 to 3,871 s each on 16 vCPUs (AMD EPYC)."]}